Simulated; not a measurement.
{"formula": "Na2VAs2", "space_group": "Ibam", "property": "relaxed structure and formation energy", "method": {"name": "r²SCAN", "program": "dft", "known_error": "On compounds other than oxides and halides in our tests, it missed measured formation enthalpies by 0.06 eV per atom and volumes by 1.6% on average. Its competing phases and elements may have used any of our builds. Put on one zero, their energies agreed within 0.13 meV per atom in nine of ten, but about one magnetic run in fifty ended in another state."}, "notes": ["A learned potential took the relaxation's first steps, and DFT finished it. No distortion of lower symmetry was looked for, except any that an order of spins or orbitals brings, so the crystal may be unstable against one.", "The hull is built from a list of measured and predicted phases of these elements, in the same method. Most of those were relaxed by a learned potential and then loosely by DFT, which in a few left the potential's cell as it was.", "In our tests the cohesive energies of 22 transition metals missed by 0.4 eV per atom on average, and a compound carries its elements' errors in proportion.", "The formation energy is relative to bcc Na, bcc V and black As (not its usual form).", "Our list of phases has no other structure of this formula, so none was compared.", "Its gap is called direct or indirect in the zone of the magnetic cell, which is twice as large as the crystal's primitive cell and folds its bands.", "r²SCAN can choose the wrong magnetic order, or give one to a crystal that really has none."], "caution": "Some of these results are doubtful; see the notes after them.", "structure": {"cell": {"a": 6.486, "b": 12.392, "c": 5.985}, "sites": [["Na", "8j", 0.1678, 0.3485, 0], ["V", "4a", 0, 0, 0.25], ["As", "8j", 0.2065, 0.1056, 0]], "relaxed_in": "r²SCAN", "before_relaxation": {"source": "a calculated one from the Alexandria database", "space_group": "Ibam", "cell": {"a": 6.534, "b": 12.473, "c": 6.027}, "sites": [["Na", "8j", 0.1692, 0.3492, 0], ["V", "4a", 0, 0, 0.25], ["As", "8j", 0.2068, 0.1051, 0]]}}, "values": {"formation_energy_eV_per_atom": -0.605, "energy_above_hull_meV_per_atom": 0, "cohesive_energy_eV_per_atom": 3.12, "band_gap_eV": 0.26, "gap_is_direct": true, "least_direct_gap_eV": 0.26, "density_g_per_cm3": 3.41, "volume_Å3_per_atom": 24.05, "magnetic_order": "antiferromagnetic", "kind_of_order_is_decided_in_this_method": true, "net_moment_μB_per_formula_unit": 0.0, "dimensions_of_bonding": 3, "is_polar": false, "nearest_neighbours_Å": {"V–As": 2.4, "Na–As": 3.02}, "neighbours": {"Na": "6 As at 3.02 to 3.54 Å and 2 V at 3.23 Å [NaAs₆ octahedron, uneven bonds, angles 66 to 106°]", "V": "4 As at 2.40 Å and 2 V at 2.99 Å [VAs₄ tetrahedron, angles 103 to 114°]", "As": "2 V at 2.40 Å (77° apart) and 6 Na at 3.02 to 3.54 Å"}, "shortest_distances_of_other_pairs_Å": {"Na–Na": 3.7}, "lowest_mixture_of_other_formulas": [{"formula": "Na8VAs4", "space_group": "Fd-3m", "share_of_atoms": 0.52, "formation_energy_eV_per_atom": -0.584, "structure_is_by_analogy": true}, {"formula": "VAs", "space_group": "Cmcm", "share_of_atoms": 0.32, "formation_energy_eV_per_atom": -0.658, "structure_is_from": "the Materials Project"}, {"formula": "NaAs", "space_group": "P2_1/c", "share_of_atoms": 0.16, "formation_energy_eV_per_atom": -0.516, "structure_is_from": "the Materials Project"}], "energy_above_that_mixture_meV_per_atom": -8}, "notes_on_the_results": {"notes": ["Through its 6 As, Na shares faces with 2 V, edges with 12 Na, and corners with 6 Na (Na–As–Na 143 to 170°) and 6 V. Through its 4 As, V shares faces with 4 Na, edges with 2 V, and corners with 12 Na.", "The relaxed crystal is itself among the listed phases, one from Alexandria.", "Calculated moments can open a gap as narrow as this crystal's in one that is really a metal, as r²SCAN's do in TaSe₂, though a real gap may also be wider."]}, "run_times": {"relaxation_and_ground_state": ["The learned potential PET-OMat, first guess at the structure, which DFT may not use (10 atoms): 9 s on 4 vCPUs (Intel Xeon).", "r²SCAN single point, 6 runs (10 atoms): from 8 s (48 k-points, spin-polarised) to 66 s (480 k-points, spin-polarised) on 4 vCPUs, summing to 3.0 min.", "r²SCAN single point, 10 runs (spin-polarised): from 7 s (10 atoms, 240 k-points, light settings) to 52 s (20 atoms, 240 k-points) on 16 vCPUs, summing to 2.8 min.", "r²SCAN relaxation (10 atoms, 75 k-points, spin-polarised, 5 steps): 25 s on 4 vCPUs (Intel Xeon 6975P-C).", "r²SCAN single point (10 atoms, 200 k-points, spin-polarised, light settings): 1.7 min on 4 vCPUs (AMD EPYC).", "r²SCAN single point with band energies (20 atoms, 240 k-points, bands at 104 k-points, spin-polarised): 60 s on 16 vCPUs (AMD EPYC).", "r²SCAN single point with band energies (20 atoms, 240 k-points, bands at 18 k-points, spin-polarised): 2.2 min on 4 vCPUs (Intel Xeon 6975P-C).", "Together these used 91 vCPU-minutes."]}}